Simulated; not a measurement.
{"formula": "Ag", "space_group": "P6_3/mmc", "property": "surface energy and work function", "of": {"face": "(1 0 -1 0)", "termination": "Ag, with Ag at 0.84 Å beneath it as cut"}, "method": {"name": "r²SCAN on a slab", "program": "dft", "known_error": "In our r²SCAN tests, work functions were 0.2 eV too low on average and up to 0.7 (37 faces of 16 crystals), and five elements' mean surface energies within 21% of measurement; compounds' are untested."}, "notes": ["The surface stress is rough: in our test on one face of a metal, it went from 0.8 to 1.9 N/m with the mesh and the thickness.", "The cut breaks 43.5 Ag–Ag (2.90 to 2.91 Å) bonds per nm², for the two new faces together.", "The slab is bare and stoichiometric. A learned potential (PET-OMat) chose its cut and starting positions, from which r²SCAN relaxed it. A reconstruction may have been missed, and no other thickness was tried."], "structure": {"cell": {"a": 2.898, "c": 4.764}, "sites": [["Ag", "2c", "1/3", "2/3", 0.25]], "relaxed_in": "r²SCAN", "starting_structure": "a measured one from the Crystallography Open Database", "slab": {"atoms": 12, "thickness_A": 15.1, "surface_cell": {"a": 2.9, "b": 4.76, "gamma": 90.0}}}, "values": {"surface_energy_J_per_m2": 0.95, "work_function_eV": 4.38, "tensile_surface_stress_averaged_over_directions_N_per_m": 1.1, "outer_atoms_move_out_from_slab_middle_A": {"Ag": -0.07}}, "measured": ["Measured on Ag (Fm-3m): mean surface energy 1.12 J/m² (solid at melting point).", "Measured on Ag (Fm-3m): mean surface energy 1.14 J/m² (crystal-vapour).", "Measured on Ag (Fm-3m): mean surface energy 1.13 J/m².", "Measured on Ag (Fm-3m): work function 4.74 eV.", "Measured on Ag (phase not stated): work function 4.26 eV (relatively uncertain value, photoemission).", "Measured on Ag (phase not stated): work function 4.64 eV (one particular crystal face)."], "ground_state": {"method": "r²SCAN", "program": "dft", "energy_above_hull_meV_per_atom": 4, "magnetic_order": "none"}, "notes_on_the_results": {"notes": ["The remaining notes are on the crystal's structure and ground state.", "r²SCAN puts another form of this element lower, and its energy above the hull is measured from that."]}, "run_times": {"this_property": ["The learned potential PET-OMat, first guess at the structure, which DFT may not use (2 atoms): 12 s on 4 vCPUs (AMD EPYC).", "The learned potential PET-OMat, screening and relaxations of candidate slabs, 3 runs (at most 112 atoms): from 20 s (1 face) to 52 s (12 faces) on 16 vCPUs (AMD EPYC), summing to 95 s.", "r²SCAN relaxation in a fixed cell (6 atoms, 169 k-points, cell with vacuum, 5 steps): 8 s on 4 vCPUs (AMD EPYC).", "r²SCAN relaxation in a fixed cell, 2 runs (cell with vacuum, 3 steps): 10 s (12 atoms, 104 k-points) and 13 s (14 atoms, 91 k-points) on 16 vCPUs (AMD EPYC).", "r²SCAN single point, 4 runs: from 6 s (2 atoms, 5,054 k-points) to 26 s (2 atoms, 5,700 k-points) on 4 vCPUs (AMD EPYC), summing to 59 s.", "r²SCAN single point, 2 runs (cell with vacuum): 15 s (12 atoms, 228 k-points) and 21 s (14 atoms, 190 k-points) on 16 vCPUs (AMD EPYC).", "Together these used 46 vCPU-minutes.", "These runs were for 3 cuts of its faces together."]}}